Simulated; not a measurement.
{"reaction": "[Cu(OH)₃(H₂O)₂]⁻ + H⁺ + e⁻ ⇌ [Cu(OH)₂]⁻ + 3 H₂O", "what": "Reduction of Cu(II) with only water's ligands, at a net charge of −1, to Cu(I), with a proton for each electron", "about": "An equilibrium in water at 25 °C and infinite dilution, of the sort that decides what wet etches, cleans and polishes dissolve and keep in solution. A complex here has one central atom, and is given in its lowest form found, with whatever number of bound waters that has. Ions and ligands are crossed to fill series, so many of these species would really precipitate, polymerise or react further, or form too slowly to be seen, and none of that is considered.", "series": ["Reduction of M(II) with only water's ligands, at a net charge of −1, to M(I), with a proton for each electron", "Reduction of Cu(II) with only water's ligands, at a net charge of q, to Cu(I), with a proton for each electron"], "method": {"solvent": "There are two models of the water, both inside a continuum. The fuller one gives each solute 12 explicit outer waters, beyond any that are bound to its centre. The other has no outer waters. The continuum has no hydrogen bonds, and hydrates small or highly charged ions too weakly, so without outer waters a reaction that neutralises charge is often too favourable by many powers of ten.", "structures": "The learned potential OrbMol-v2, with a cheap continuum and corrections from DFT, searched the number of bound waters, the donors, the protons' places, the shape and the conformation. The lowest forms were then relaxed in B3LYP-D4 by PySCF, in C-PCM water with SMD's radii, with def2-SVP on H to F, def2-TZVP on heavier atoms (less the main groups' f functions), and diffuse functions on N, chalcogens and halogens. They were ranked by their free energy in ωB97M-V, the main method, less 8 kJ/mol for each bound water, which is our estimate of its gain from outer waters. The lowest was given outer waters, as were any close second and any likely form with one or two more bound waters, which may last only among outer ones. The lowest of those was then taken, by that method and the potential's vibrations, or by DFT's own where those were in doubt. It's used in every method. The model with no outer waters uses the form from which that cluster was begun, which needn't be its own lowest. Except under its clusters, a species is described below as it is with no outer waters.", "outer_waters": "The learned potential searched about 250 arrangements of the outer waters on that form, and B3LYP-D4 relaxed the whole of the likeliest cluster in which the solute keeps its protons and ligands. Its vibrations are from one-sided differences of DFT's forces, less the potential's estimate of their anharmonic error. A solute X has the chemical potential of X(H₂O)₁₂, less that of (H₂O)₁₂ at a twelfth of the liquid's concentration. One minimum so stands for the liquid's many arrangements. Bound waters may come off as it relaxes, which leaves more than 12 outer ones, and those further ones are subtracted at water's own chemical potential. The solute's conformation isn't searched again among the waters, so it may keep an inner hydrogen bond that they would really open. A free ligand, or an ion with only water's ligands, usually has the mean of two or three independent searches. Any CCSD(T) value with outer waters is ωB97M-V's, plus what CCSD(T) changes in the reaction without them, in which each proton is for this counted as H₃O⁺ less H₂O. There is none if a species has another form among the waters.", "free_energies": "All methods share the terms for nuclear motion: a rigid rotor with B3LYP-D4's unscaled harmonic vibrations, from differences of its forces, with Grimme's free-rotor entropy for modes under about 100 cm⁻¹. Small imaginary wavenumbers, which waters' nearly free turns often give, count as real. The terms include the spin's multiplicity and the symmetry number, which for a complex and its clusters is that of its donors on the nearest ideal polyhedron, halved if it's chiral and its ligand isn't. A linear complex has the whole molecule's, if that is larger. Other forms, conformers and orbital degeneracy aren't counted. Solutes are at 1 mol/L, and water is the pure liquid.", "stand_ins": "So it searched again, with a closed-shell element standing in for the centre, for the forms and outer waters of [Cu(OH)₃(H₂O)]⁻. DFT relaxed both results with the real element, and the second was taken if it was clearly lower or a new form.", "energies": "Final energies are single points by PySCF, in the def2-TZVPD basis with density fitting, in SMD's continuum of water at 25 °C, with SMD18's radii for Br and I and at least 2 Å for each metal. Elements past Kr have def2's scalar-relativistic core potentials, and there is no other relativity, no spin–orbit coupling and no counterpoise correction. The second continuum is C-PCM, with 1.2 times the van der Waals radii (1.32 Å for H, and at least 2.4 Å for metals) and no surface tensions. The values in a vacuum are on the same structures. There most ions with two or more negative charges don't bind their last electrons, which only the basis holds in. Open shells are unrestricted. Several fillings of the centre's open shell were tried where its levels lie close.", "water": "With outer waters, a water molecule's chemical potential is the step from (H₂O)₁₂ to (H₂O)₁₃, by the means of about 16 searches of each. Without them, it's that of one molecule in the continuum, at 55.34 mol/L.", "electrons": "The electron is at the standard hydrogen electrode, with H₂ gas at 1 bar calculated in the same method.", "properties": "Charges, spins and Wiberg's bond orders are of ωB97M-V's orbitals in SMD, in intrinsic atomic orbitals that are built on the free atoms' Hartree–Fock orbitals. The frontier levels are that calculation's too, where the lowest empty one is often a diffuse state, and the dipole is about the centre of mass.", "tests": "Of 464 species that were searched again with twice the starts, 13 came out over 14 kJ/mol lower with outer waters, which is 2.5 powers of ten in a constant, and 13 as much higher. The largest fall was 25 kJ/mol. Of 925 searches of outer waters on ions that had several, 1 ended over 25 kJ/mol above their middle one, or the lower of two. Such a stray is left out, but wouldn't be noticed in a complex with a ligand, which nearly always has only one. In 189 reactions with no outer waters, ωB97M-V/def2-QZVPPD was 2.9 kJ/mol from the main method on average (4.2% of their free energies' mean size). In 189 reactions with no outer waters, ωB97M-V by Psi4 was 0.9 kJ/mol from the main method on average (1.3% of their free energies' mean size).", "runs": "The runs below include those on rival forms, whose warnings needn't apply to the forms that are used."}, "results": [{"model": "with 12 outer waters", "equation": "[Cu(OH)₃(H₂O)₂]⁻ + H⁺ + e⁻ ⇌ [Cu(OH)₂]⁻ + 3 H₂O", "known_error": "Against 76 potentials that were measured, or follow from measured constants, ωB97M-V's values with 12 outer waters were 0.20 V off on average (34% of their mean size), with a mean error of +0.12. The other methods' average misses were: PBE0-D3(BJ) 0.19, r²SCAN-D4 0.31, CCSD(T) 0.08 (on 12). Between like-charged cases that differ only in the ion or the ligand, the 104 changes were off by 35% of their measured mean size, and 96% of the 83 of 0.2 V or more had the right sign. Within one oxidation state, the 46 changes were off by 14% of their measured mean size, and 100% of the 35 of 0.2 V or more had the right sign. The check of ωB97M-V, whose marks were 0.3 V, 50% and 85%, was passed. For the 6 with this case's charges, the mean error was +0.17, with a standard deviation of 0.39. For the 12 with this ion, the mean error was −0.09, with a standard deviation of 0.09. For the 47 with only water's ligands, the mean error was +0.14, with a standard deviation of 0.27.", "scatter": "Independent searches of one solute's outer waters scatter by about 6 kJ/mol, which here is a standard deviation of about 0.05 in the value.", "standard potential against the hydrogen electrode, in V": {"ωB97M-V": 0.55, "PBE0-D3(BJ)": 0.59, "r²SCAN-D4": 0.26}, "agreement": "The 3 methods agree in sign, and span 0.33, or 60% of ωB97M-V's value. They share the structures and the model of the water, whose errors aren't in that spread."}, {"model": "with no outer waters", "equation": "[Cu(OH)₃(H₂O)]⁻ + H⁺ + e⁻ ⇌ [Cu(OH)₂]⁻ + 2 H₂O", "known_error": "Against 76 potentials that were measured, or follow from measured constants, ωB97M-V's values with no outer waters were 0.47 V off on average (83% of their mean size), with a mean error of +0.43. The other methods' average misses were: PBE0-D3(BJ) 0.36, r²SCAN-D4 0.27, LC-ωPBE-D3(BJ) 0.44, CCSD(T) 0.29 (on 12). Between like-charged cases that differ only in the ion or the ligand, the 104 changes were off by 29% of their measured mean size, and 99% of the 83 of 0.2 V or more had the right sign. Within one oxidation state, the 46 changes were off by 18% of their measured mean size, and 100% of the 35 of 0.2 V or more had the right sign. The check of ωB97M-V, whose marks were 0.3 V, 50% and 85%, was missed. For the 6 with this case's charges, the mean error was +0.29, with a standard deviation of 0.45. For the 12 with this ion, the mean error was +0.38, with a standard deviation of 0.18. For the 47 with only water's ligands, the mean error was +0.43, with a standard deviation of 0.37.", "standard potential against the hydrogen electrode, in V": {"ωB97M-V": 1.08, "PBE0-D3(BJ)": 1.05, "r²SCAN-D4": 0.77, "LC-ωPBE-D3(BJ)": 1.26}, "agreement": "The 4 methods agree in sign, and span 0.49, or 45% of ωB97M-V's value. They share the structures and the model of the water, whose errors aren't in that spread.", "in_another_continuum": {"ωB97M-V in C-PCM": 1.15}}], "change_per_unit_of_pH_V": -0.059, "free_energy's_parts_kJ_per_mol, with H₂ as the reductant": {"ωB97M-V energy in a vacuum": -71.5, "ωB97M-V SMD solvation": -7.7, "B3LYP-D4 nuclear motion, with spin and symmetry": -25.2, "total with no outer waters": -104.3, "ωB97M-V change to the model with outer waters": 51.2, "total with 12 outer waters": -53.1}, "species": [{"species": "[Cu(OH)₃(H₂O)]⁻", "spin": "doublet", "spins_tried": ["doublet"], "ωB97M-V_⟨S²⟩": 0.753, "coordination_number": 4, "shape": "square planar", "opposite_each_other": ["H₂O and OH", "OH and OH"], "bonds_to_the_centre": [{"donor": "OH", "B3LYP-D4_lengths_Å": [1.918, 1.922, 1.943], "ωB97M-V_bond_orders": [0.28, 0.27, 0.3]}, {"donor": "H₂O", "B3LYP-D4_lengths_Å": [2.138], "ωB97M-V_bond_orders": [0.12]}], "ωB97M-V_charges_e": {"Cu": 1.37, "H₂O": 0.07, "OH, on average": -0.81}, "ωB97M-V_spin_on_the_centre": 0.69, "most_positive_proton": {"on": "O", "ωB97M-V_charge_e": 0.428, "B3LYP-D4_bond_length_Å": 0.971}, "ωB97M-V_levels_eV": {"highest filled": -8.86, "lowest empty": 0.6}, "ωB97M-V_dipole_D": 5.6, "ωB97M-V_SMD_solvation_energy_kJ_per_mol": -347.3, "B3LYP-D4_zero_point_energy_kJ_per_mol": 161.7, "symmetry_number": 2, "searched": {"relaxations by the learned potential": 528, "constitutions ranked by DFT": 12, "forms that DFT began to relax": 18}, "other_forms": [{"form": "[Cu(OH)₃]⁻", "spin": "doublet", "shape": "T-shaped", "donors": {"OH": 3}, "free_energy_above_it_with_no_outer_waters_kJ_per_mol": {"ωB97M-V": 1.7, "PBE0-D3(BJ)": -3.5, "r²SCAN-D4": 3.6, "LC-ωPBE-D3(BJ)": -4.7}}], "B3LYP-D4_harmonic_wavenumbers_cm⁻¹": "47 109 178 183 198 209 231 234 249 270 403 407 465 492 532 684 731 822 1557 3752 3804 3818 3819 3833", "B3LYP-D4_atoms_Å": "Cu 0.000 0.000 0.000; O 0.523 0.757 -1.930; O -0.318 -0.718 1.777; O 0.697 -1.663 -0.666; O -0.689 1.764 0.298; H 0.440 0.075 -2.616; H -0.075 1.474 -2.198; H -0.726 -0.030 2.322; H 0.626 -2.320 0.040; H -1.043 1.846 1.194", "its_clusters_with_outer_waters": [{"its_form_in_this_cluster": {"form": "[Cu(OH)₃(H₂O)₂]⁻", "spin": "doublet", "shape": "square pyramidal", "donors": {"H₂O": 2, "OH": 3}}, "hydrogen_bonds_given_to_the_outer_waters": 4, "hydrogen_bonds_taken_from_them": 6, "ωB97M-V_charge_on_them_e": -0.43, "B3LYP-D4_bonds_to_the_centre_Å": {"OH": [1.956, 1.958, 1.972], "H₂O": [2.099, 2.46]}, "ωB97M-V_chemical_potential_less_that_with_no_outer_waters_kJ_per_mol": -50.3}, {"hydrogen_bonds_given_to_the_outer_waters": 3, "hydrogen_bonds_taken_from_them": 6, "ωB97M-V_charge_on_them_e": -0.46, "B3LYP-D4_bonds_to_the_centre_Å": {"OH": [1.929, 1.94, 1.961], "H₂O": [2.053]}, "ωB97M-V_chemical_potential_less_that_with_no_outer_waters_kJ_per_mol": -34.6}], "the_first_cluster's_B3LYP-D4_atoms_Å": "Cu 0.000 0.000 0.000; O 0.236 0.413 -2.044; O 0.335 -0.368 1.908; O 0.521 -1.833 -0.451; O -0.274 1.920 0.259; H 0.199 -0.444 -2.522; H -0.495 0.946 -2.441; H 0.021 0.349 2.478; H 0.382 -2.422 0.304; H -0.356 2.113 1.204; O -0.029 -2.247 -2.948; H 0.132 -2.250 -1.952; H 0.861 -2.404 -3.331; O -2.391 2.957 -0.867; H -1.569 2.578 -0.408; H -2.255 3.916 -0.889; O 3.576 1.087 -1.718; H 3.360 1.170 -2.659; H 2.999 1.759 -1.267; O 2.720 -2.577 -3.545; H 2.938 -2.213 -2.649; H 3.073 -1.926 -4.170; O -1.916 1.684 -3.165; H -2.169 2.246 -2.380; H -1.764 2.294 -3.902; O 3.023 -0.689 1.855; H 3.174 -1.021 0.950; H 2.038 -0.549 1.900; O 3.094 -1.551 -1.002; H 3.211 -0.601 -1.238; H 2.119 -1.658 -0.779; O 2.054 2.935 -0.424; H 1.873 3.698 -0.992; H 1.146 2.569 -0.173; O -2.808 -2.818 1.187; H -1.973 -2.845 1.726; H -3.522 -2.706 1.833; O -2.577 -1.045 -3.059; H -1.706 -1.483 -3.164; H -2.398 -0.096 -3.232; O -0.418 -2.783 2.446; H -0.133 -1.814 2.328; H -0.353 -2.972 3.393; O -2.396 -0.487 -0.273; H -2.499 -0.735 -1.217; H -2.567 -1.317 0.229"}, {"species": "[Cu(OH)₂]⁻", "spin": "singlet", "coordination_number": 2, "shape": "linear", "bonds_to_the_centre": [{"donor": "OH", "B3LYP-D4_lengths_Å": [1.853, 1.853], "ωB97M-V_bond_orders": [0.29, 0.29]}], "ωB97M-V_charges_e": {"Cu": 0.65, "OH, on average": -0.83}, "most_positive_proton": {"on": "O", "ωB97M-V_charge_e": 0.367, "B3LYP-D4_bond_length_Å": 0.969}, "ωB97M-V_levels_eV": {"highest filled": -8.386, "lowest empty": 0.893}, "ωB97M-V_dipole_D": 2.63, "ωB97M-V_SMD_solvation_energy_kJ_per_mol": -293.4, "B3LYP-D4_zero_point_energy_kJ_per_mol": 62.4, "B3LYP-D4_symmetric_stretch_of_the_bonds_to_the_centre_cm⁻¹": 469, "symmetry_number": 2, "searched": {"relaxations by the learned potential": 264, "constitutions ranked by DFT": 5, "forms that DFT began to relax": 6}, "B3LYP-D4_harmonic_wavenumbers_cm⁻¹": "103 168 172 469 568 679 683 3794 3794", "B3LYP-D4_atoms_Å": "Cu 0.000 0.000 0.000; O -1.089 -1.408 -0.516; O 1.173 1.343 0.503; H 0.785 1.860 1.224; H -1.747 -1.093 -1.154", "its_clusters_with_outer_waters": [{"hydrogen_bonds_given_to_the_outer_waters": 2, "hydrogen_bonds_taken_from_them": 4, "ωB97M-V_charge_on_them_e": -0.38, "B3LYP-D4_bonds_to_the_centre_Å": {"OH": [1.853, 1.857]}, "ωB97M-V_chemical_potential_less_that_with_no_outer_waters_kJ_per_mol": -10.3}, {"hydrogen_bonds_given_to_the_outer_waters": 2, "hydrogen_bonds_taken_from_them": 4, "ωB97M-V_charge_on_them_e": -0.38, "B3LYP-D4_bonds_to_the_centre_Å": {"OH": [1.854, 1.855]}, "ωB97M-V_chemical_potential_less_that_with_no_outer_waters_kJ_per_mol": -0.5}, {"hydrogen_bonds_given_to_the_outer_waters": 1, "hydrogen_bonds_taken_from_them": 4, "ωB97M-V_charge_on_them_e": -0.41, "B3LYP-D4_bonds_to_the_centre_Å": {"OH": [1.858, 1.863]}, "ωB97M-V_chemical_potential_less_that_with_no_outer_waters_kJ_per_mol": -17.2}], "the_first_cluster's_B3LYP-D4_atoms_Å": "Cu 0.000 0.000 0.000; O -0.508 -1.093 -1.413; O 0.638 1.019 1.410; H 0.122 0.921 2.232; H -0.840 -0.576 -2.174; O -3.956 -1.425 -3.000; H -4.163 -2.081 -3.682; H -3.518 -1.938 -2.271; O 2.112 3.189 1.763; H 1.530 2.396 1.561; H 3.020 2.833 1.686; O 1.628 -2.552 -1.898; H 0.808 -1.977 -1.770; H 1.906 -2.398 -2.813; O 1.591 -1.307 4.330; H 2.124 -1.025 3.542; H 2.204 -1.265 5.078; O 3.584 -1.812 -0.090; H 4.095 -1.068 -0.481; H 2.888 -2.039 -0.753; O 1.378 3.138 4.399; H 2.166 2.967 4.937; H 1.713 3.203 3.466; O 2.818 -0.326 2.104; H 3.023 -0.937 1.354; H 1.991 0.173 1.816; O -2.588 -2.614 -0.959; H -1.750 -2.060 -1.097; H -2.326 -3.527 -1.150; O -0.237 0.838 4.231; H 0.386 0.084 4.334; H 0.325 1.638 4.343; O 5.021 0.453 -0.919; H 5.968 0.288 -1.045; H 4.957 0.947 -0.067; O 4.529 1.677 1.518; H 5.250 1.768 2.160; H 3.973 0.914 1.839; O -1.834 0.237 -3.627; H -2.617 -0.352 -3.493; H -1.465 -0.031 -4.481"}], "run_times": ["a search by a learned potential (OrbMol-v2, with a cheap continuum), with single points by B3LYP-D4 in C-PCM water in PySCF, 3 runs (3 to 7 atoms): 18 to 81 s each on 8 vCPUs (AMD EPYC).", "relaxation of the likeliest forms by B3LYP-D4 in C-PCM water, in PySCF, 5 runs (3 to 11 atoms): 17 to 809 s each on 4 vCPUs (AMD EPYC).", "a search by a learned potential (OrbMol-v2, with a cheap continuum), with single points and forces by B3LYP-D4 in C-PCM water in PySCF, 2 runs (11 to 16 atoms): 88 to 166 s each on 8 vCPUs (AMD EPYC, Intel Xeon).", "relaxation of the likeliest forms by B3LYP-D4 in C-PCM water, in PySCF, 2 runs (16 atoms): 302 to 569 s each on 8 vCPUs (AMD EPYC).", "a search by a learned potential (OrbMol-v2, with a cheap continuum and a closed-shell stand-in for the centre), with single points by B3LYP-D4 in C-PCM water in PySCF (7 atoms): 64 s on 8 vCPUs (AMD EPYC).", "a search by a learned potential (OrbMol-v2, with a cheap continuum and a closed-shell stand-in for the centre), with single points and forces by B3LYP-D4 in C-PCM water in PySCF (16 atoms): 144 s on 8 vCPUs (Intel Xeon).", "vibrations by B3LYP-D4 in C-PCM water, in PySCF, 5 runs (2 to 10 atoms): 5 to 168 s each on 4 vCPUs (AMD EPYC, Intel Xeon).", "def2-TZVPD single points in PySCF, in four functionals in SMD water, and in ωB97M-V also in C-PCM and a vacuum, 6 runs (2 to 10 atoms): 5 to 288 s each on 4 vCPUs (AMD EPYC).", "a search for forms with more bound waters by a learned potential (OrbMol-v2, with a cheap continuum), with single points by B3LYP-D4 in C-PCM water in PySCF, 2 runs (11 to 16 atoms): 45 to 61 s each on 8 vCPUs (AMD EPYC).", "a search of outer waters by a learned potential (OrbMol-v2, with a cheap continuum), 7 runs (41 to 49 atoms): 390 to 685 s each on 32 vCPUs (AMD EPYC, Intel Xeon).", "relaxation with outer waters by B3LYP-D4 in C-PCM water, in PySCF, 11 runs (41 to 49 atoms): 433 to 2,589 s each on 16 vCPUs (AMD EPYC, Intel Xeon).", "a search of outer waters by a learned potential (OrbMol-v2, with a cheap continuum), with a closed-shell stand-in for the centre, 4 runs (46 to 49 atoms): 1,014 to 1,669 s each on 32 vCPUs (AMD EPYC).", "def2-TZVPD single points in PySCF, in three functionals in SMD water, 4 runs (46 to 49 atoms): 870 to 1,125 s each on 16 vCPUs (AMD EPYC, Intel Xeon).", "vibrations with outer waters by B3LYP-D4 in C-PCM water, in PySCF, 7 runs (41 to 46 atoms): 1,049 to 1,885 s each on 32 vCPUs (AMD EPYC, Intel Xeon).", "def2-TZVPD single points in PySCF, in three functionals in SMD water, 3 runs (41 atoms): 1,044 to 1,298 s each on 8 vCPUs (AMD EPYC, Intel Xeon).", "relaxation by B3LYP-D4 in C-PCM water, in PySCF (2 atoms): 17 s on 4 vCPUs (AMD EPYC)."]}